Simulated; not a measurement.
{"formula": "MgCdZn2S4", "space_group": "I-42m", "property": "quasiparticle band gap", "method": {"name": "G₀W₀ from r²SCAN, without phonons or spin–orbit coupling, but for the values that name the coupling", "program": "dft", "known_error": "In our tests on 44 semiconductors without heavy atoms, none an oxide, G₀W₀ from r²SCAN missed the measured band gap by 0.15 eV on average, and was more often too wide."}, "notes": ["For the gap with spin–orbit coupling, each band edge is moved as the coupling moves it in r²SCAN.", "Excitons absorb light below this gap: by some tens of meV in a covalent semiconductor, by up to several tenths of an eV in an oxide, and by 1 to 4 eV where molecular ions or separate groups, such as NO₂⁻ or VO₄³⁻, hold them.", "The DFT code gives the quasiparticle levels, and our own scripts extrapolate them in plane waves and k-points and interpolate them onto a denser mesh of k-points."], "structure": {"cell": {"a": 5.55, "c": 11.262}, "sites": [["Mg", "2a", 0, 0, 0], ["Cd", "2b", 0, 0, 0.5], ["Zn", "4d", 0, 0.5, 0.25], ["S", "8i", 0.2425, 0.2425, 0.1347]], "relaxed_in": "r²SCAN", "starting_structure": "a calculated one from the Alexandria database"}, "values": {"band_gap_eV": 3.67, "gap_type": "direct", "valence_top_at": "Γ", "conduction_bottom_at": "Γ", "least_direct_gap_eV": 3.67, "numerical_error_eV": 0.07, "quasiparticle_weight_at_valence_top": 0.78, "quasiparticle_weight_at_conduction_bottom": 0.81, "gap_between_the_same_states_in_r²SCAN_eV": 2.61, "gap_between_the_same_states_with_bare_exchange_eV": 9.6, "band_gap_with_spin_orbit_eV": 3.65, "least_direct_gap_with_spin_orbit_eV": 3.65}, "ground_state": {"method": "r²SCAN", "program": "dft", "energy_above_hull_meV_per_atom": 25, "band_gap_eV": 2.61, "magnetic_order": "none"}, "notes_on_the_results": {"notes": ["On 32 k-points, with the screening and the empty bands cut off at 100 eV, G₀W₀'s gap is an unconverged 3.52 eV. Extrapolating the mesh, from 16 and 32 points, changes that by +0.05 eV. Extrapolating the basis, by runs with harder PAW files and cutoffs of up to 260 eV on a coarser mesh, and by a remainder that is fitted to higher cutoffs in small cells, changes it by +0.10 eV. The numerical error is about ±0.07 eV, mostly from the basis.", "Spin–orbit coupling changes r²SCAN's gap by under 0.02 eV."]}, "run_times": {"this_property": ["G₀W₀@r²SCAN quasiparticle energies with their ground state, 6 runs (8 atoms): from 8 s (4 k-points, 433 bands, 100 eV screening cutoff) to 51 s (4 k-points, 1,698 bands, 260 eV screening cutoff) on 4 vCPUs, summing to 2.6 min.", "r²SCAN single point with band energies (8 atoms, 75 k-points, bands at 5 k-points): 7 s on 4 vCPUs (AMD EPYC).", "r²SCAN+SOC single point with band energies (8 atoms, 75 k-points, with a search for the band edges over many further k-points): 11 s on 16 vCPUs (AMD EPYC).", "Together these used 14 vCPU-minutes."]}}